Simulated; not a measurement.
{"formula": "Bi2ZrS5", "space_group": "Cmcm", "property": "refractive index and optical absorption", "method": {"name": "r²SCAN with spin–orbit coupling, by independent particles, with the shift that would give HSE06's gap without the coupling, and without excitons, local fields or phonons", "program": "dft", "known_error": "In our tests it missed 15 measured gaps of compounds of Tl, Pb or Bi by 0.4 eV on average, mostly too low, and eight refractive indices were 4% too high."}, "notes": ["Each transition is smeared by 0.1 eV, which limits how well an onset is placed.", "The remaining notes are on the crystal's structure and ground state.", "Without spin–orbit coupling, the gap in r²SCAN+rVV10 of a compound of Pb, Bi or Po can be far wider than the real one, as it is in PbTe and Bi₂Te₃.", "With spin–orbit coupling a gap in r²SCAN+rVV10 is usually too narrow, so it needn't be nearer the real one than the gap without."], "caution": "Some of these results are doubtful; see the notes after them.", "values": {"refractive_index_at_long_wavelengths": 3.23, "electronic_permittivity": 10.4, "refractive_index_at_589_nm": 4.16, "refractive_index_at_589_nm_by_polarisation": {"along a": 4.36, "along b": 3.56, "along c": 4.51}, "birefringence_at_long_wavelengths": 0.343, "birefringence_at_589_nm": 0.951, "abbe_number": null, "onset_of_direct_absorption_at_1_per_μm_eV": 1.72, "onset_above_band_gap_eV": 0.2, "onset_of_direct_absorption_at_10_per_μm_eV": 1.94, "direct_absorption_at_589_nm_per_μm": 16, "efficiency_of_an_ideal_solar_cell_0.5_μm_thick_by_direct_absorption_percent": 24.6}, "structure": {"cell": {"a": 5.304, "b": 13.257, "c": 12.836}, "sites": [["Bi", "8f", 0, 0.144, 0.0605], ["Zr", "4c", 0, 0.8027, 0.25], ["S", "4c", 0, 0.2697, 0.25], ["S", "8f", 0, 0.0532, 0.6235], ["S", "8f", 0, 0.3106, 0.5859]], "relaxed_in": "r²SCAN+rVV10", "starting_structure": "a calculated one from the Alexandria database"}, "ground_state": {"method": "r²SCAN+rVV10", "program": "dft", "energy_above_hull_meV_per_atom": 120, "magnetic_order": "none"}, "notes_on_the_results": {"notes": ["Every transition is moved up by 0.43 eV, which without the coupling would make the least direct gap 2.03 eV, as in HSE06. The coupling narrows r²SCAN's least direct gap by 0.31 eV, to 1.29 eV, which the shift makes 1.72 eV. It narrows r²SCAN's band gap by 0.28 eV, and the same change turns the 1.80 eV in HSE06 into 1.52 eV.", "All polarisations reach 1 per μm together, at 1.72 eV.", "Up to 9 eV, the mean ε₂, smoothed by 0.1 eV, has peaks of 13 at 2.7 eV and 14 at 3.3 eV.", "Light of 589 nm lies above the direct gap, so the index there is the real part of a complex one, which we haven't tested and which can change fast with the wavelength. The mean index rises by 0.1550 from 656 to 486 nm, for an Abbe number of 20.4, which doesn't count, since the crystal absorbs at or near those wavelengths.", "Sunlight (AM1.5G) offers 28.2 mA/cm² above the band gap of 1.52 eV, of which a film 500 nm thick on a mirror, with no reflection at its front, absorbs 21.9 by direct transitions. With only the radiative loss of a perfect absorber with that gap, a film's efficiency would be 24.6%.", "Without the coupling, by the same functional and shift, absorption would reach 1 per μm at 2.15 eV, which is 0.35 eV above its band gap of 1.80 eV; the spread between polarisations would be 0.24 eV; at 589 nm the absorption would be 0.15 per μm and the index 3.78; a film's efficiency would be 16.3%.", "HSE06's own gap with the coupling is 1.38 eV, where this spectrum takes 1.52."]}, "run_times": {"this_property": ["r²SCAN single point, 2 runs (16 atoms): 10 s (24 k-points) and 17 s (80 k-points) on 4 vCPUs (AMD EPYC).", "r²SCAN single point with band energies (16 atoms, 24 k-points, bands at 50 k-points): 12 s on 16 vCPUs (AMD EPYC).", "r²SCAN single point with band energies, 4 runs (16 atoms, 24 k-points): from 14 s (bands at 10 k-points) to 18 s (bands at 15 k-points) on 4 vCPUs (AMD EPYC), summing to 64 s.", "HSE06 single point with band energies (16 atoms, 40 k-points, bands at 4 k-points): 23 s on 32 vCPUs (AMD EPYC).", "r²SCAN+SOC single point with band energies (16 atoms, 24 k-points, with a search for the band edges over many further k-points): 16 s on 16 vCPUs (AMD EPYC).", "r²SCAN+SOC single point with independent-particle optics (16 atoms, 81 k-points, 2,187-point k-mesh for the optics, 326 bands): 20 min on 16 vCPUs (AMD EPYC).", "r²SCAN single point with independent-particle optics (16 atoms, 81 k-points, 2,187-point k-mesh for the optics, 163 bands): 1.8 min on 16 vCPUs (AMD EPYC).", "r²SCAN single point with independent-particle optics (16 atoms, 48 k-points, 24-point k-mesh for the optics, 163 bands, k·p interpolation between the k-points): 1.9 min on 4 vCPUs (AMD EPYC).", "Together these used 6.3 vCPU-hours."]}}